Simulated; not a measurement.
{"formula": "RaMgBiH", "space_group": "P3m1", "property": "refractive index and optical absorption", "method": {"name": "r²SCAN+rVV10 by independent particles, moved to HSE06's gap, without excitons, local fields, phonons or spin–orbit coupling", "program": "dft", "known_error": "In our tests on 54 crystals with direct gaps over 1.2 eV, it missed the refractive index measured below the gap by 3% on average, while Abbe numbers were about a quarter too high, and absorption near the edge was often only half the measured."}, "notes": ["If p, d or f levels of Bi form a band edge, spin–orbit coupling mixes them, which can shrink the spread between polarisations.", "The onsets share the error of HSE06's gap. In our tests on 56 compounds of Tl, Pb or Bi, HSE06 without spin–orbit coupling missed the measured gap by 0.5 eV on average, and was usually too wide.", "The remaining notes are on the crystal's structure and ground state.", "Nearly all the compounds of Ra from which the hull is built are copies of like elements' compounds, so a missing competing phase is likelier than usual.", "Without spin–orbit coupling, the gap in r²SCAN+rVV10 of a compound of Pb, Bi or Po can be far wider than the real one, as it is in PbTe and Bi₂Te₃.", "With spin–orbit coupling a gap in r²SCAN+rVV10 is usually too narrow, so it needn't be nearer the real one than the gap without."], "caution": "Some of these results are doubtful; see the notes after them.", "values": {"refractive_index_at_long_wavelengths": 2.93, "electronic_permittivity": 8.61, "refractive_index_at_589_nm": 3.67, "refractive_index_at_589_nm_by_polarisation": {"across c": 3.86, "along c": 3.24}, "birefringence_at_long_wavelengths": 0.249, "birefringence_at_589_nm": 0.625, "abbe_number": null, "onset_of_direct_absorption_at_1_per_μm_eV": 2.17, "onset_above_band_gap_eV": 0.17, "onset_of_direct_absorption_at_10_per_μm_eV": 2.37, "direct_absorption_at_589_nm_per_μm": 0, "efficiency_of_an_ideal_solar_cell_0.5_μm_thick_by_direct_absorption_percent": 17.2}, "structure": {"cell": {"a": 4.869, "c": 5.452}, "sites": [["Ra", "1a", 0, 0, 0], ["Mg", "1b", "1/3", "2/3", 0.4378], ["Bi", "1c", "2/3", "1/3", 0.5436], ["H", "1b", "1/3", "2/3", 0.0905]], "relaxed_in": "r²SCAN+rVV10", "starting_structure": "a guess, made by putting other elements into another crystal's structure, with its cell estimated from like compounds, by learned potentials and a fit to DFT's volumes"}, "ground_state": {"method": "r²SCAN+rVV10", "program": "dft", "energy_above_hull_meV_per_atom": 0, "magnetic_order": "none"}, "notes_on_the_results": {"notes": ["Every transition is moved up by 0.12 eV, which makes the least direct gap 2.17 eV, as in HSE06. The band gap in HSE06 is 2.00 eV, and without phonons nothing is absorbed between the two.", "The transition across r²SCAN+rVV10's least direct gap, at Γ, is allowed: its Kane energy 2|p|²/m is 8.27 eV, as a mean over polarisations (12 across c and 0.00 along c). That is summed over the 2 transitions within about 0.03 eV of the lowest.", "Some polarisation reaches 1 per μm at 2.17 eV, and at 2.45 eV all of them do, a spread of 0.29 eV. By axis, it is first reached at 2.17 eV across c and 2.45 eV along c.", "Up to 9 eV, the mean ε₂, smoothed by 0.1 eV, has a peak of 17 at 3.4 eV.", "The mean index rises by 0.7011 from 656 to 486 nm, for an Abbe number of 3.8, which doesn't count, since the crystal absorbs at or near those wavelengths.", "Sunlight (AM1.5G) offers 14.7 mA/cm² above the band gap of 2.00 eV, of which a film 500 nm thick on a mirror, with no reflection at its front, absorbs 11.0 by direct transitions. With only the radiative loss of a perfect absorber with that gap, a film's efficiency would be 17.2%.", "Spin–orbit coupling, which is left out, narrows the least direct gap by 0.49 eV, and may move the onsets by as much. The absorption at 589 nm could then be much stronger. A solar cell's efficiency could be far from this one."]}, "run_times": {"this_property": ["HSE06 single point with band energies (4 atoms, 5×5×5 k-mesh, bands at 5 k-points): 16 s on 16 vCPUs (Intel Xeon).", "r²SCAN+rVV10 single point with independent-particle optics, 2 runs (4 atoms, 144 k-points): 26 s (1 k-point for the optics, 14 empty bands) and 3.6 min (26 empty bands, k·p interpolation between the k-points) on 4 vCPUs (Intel Xeon).", "Together these used 20 vCPU-minutes."]}}